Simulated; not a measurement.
{"film": "Ru", "face": "Ru(0001)", "precursor": "Ru(Me-amd)2(CO)2", "co_reactants": ["HCOOH"], "abbreviations": {"HMe-amd": "N,N'-dimethylacetamidine, C4H10N2", "Me-amd": "N,N'-dimethylacetamidinate, C4H9N2"}, "about": "A calculated cycle of thermal atomic layer deposition (ALD), in growth on one face of the film itself, so it says nothing of nucleation on another material. Its values are calculated, and use a measurement only where they say so. The precursor and the process may never have been tried, and volatility wasn't calculated. * marks an adsorbed species, (g) a gas and (s) a solid. Formulas show which atoms are joined, and no multiple bonds.", "caveat": "In rev-vdW-DF2's tests of this slab with Cl, CO and an adatom, a finer k-mesh than the energies' moved an energy of adsorption by up to 0.01 eV (0.5%), a wider cell (where the site was the same) by 0.01 eV (0.6%), and more held layers by 0.07 eV (3.3%), where the percentages are of those energies' mean size.", "series": ["Thermal ALD on Ru(0001) with HCOOH, in which the metal's precursor changes", "Thermal ALD on Ru(0001) from Ru(Me-amd)2(CO)2, in which the co-reactant changes", "Thermal ALD from Ru(Me-amd)2(CO)2 and HCOOH, in which the film or its face changes"], "conditions": "Ru(Me-amd)2(CO)2 at 10 Pa for 2 s, then HCOOH at 100 Pa for 10 s, each followed by 5 s in vacuum.", "method": {"slab": "The slab was cut from the crystal at rev-vdW-DF2's lattice (a = 2.711, c = 4.276 Å), and is 6.4 Å thick, with its lowest 50% of atoms held.", "dft": "Plane-wave PAW DFT in our DFT code. Each adsorbed fragment and each step was calculated alone on a slab about 11 to 14 Å wide. Learned potentials proposed poses and paths, and rev-vdW-DF2 gave the structures and the adsorbates' harmonic vibrations. r²SCAN+rVV10, optB88-vdW and RPBE are single points on those. optB88-vdW is close kin to rev-vdW-DF2, so their agreement shows little. RPBE has no dispersion, and can leave a molecule unbound on those structures, which acts as a false barrier to its landing, so its kinetics means little for bulky precursors.", "network": "The steps were listed by rule: the loss of each ligand, the scissions of small fragments, chosen transfers of H and of ligands, and the ways to volatile products. A step outside that list may be faster. A metal complex or silane that any of our cycles doses is taken only in the pose in which it lands, even where a step makes it on the face. Some have a form that is lower by 0.2 to about 2 eV, so such a step can be far too slow. A larger ligand breaks down only by the one or two routes that a rough search with the learned potential PET-MAD found easiest, and takes H in one order. That choice matters: for one Ru precursor, adding other cycles' carbon fragments cut the growth 7 to 600 times, and the precursor's own deposition thousands of times.", "rates": "Harmonic transition-state theory, on the adsorbates' own modes less a saddle's lowest, with those under 50 cm⁻¹ raised to that, and ideal gases with their full entropy. There's no tunnelling, and equivalent paths count once. Diffusion and a molecule's landing in its adsorbed state are assumed to have no barrier. An atom joins or leaves a solid, with no barrier, as a bare adatom. On a flat face a lone one usually lies well above the solid, so the last ligand may leave more easily at a real step or island. A metal atom can also do so with one of the face's O, as at a kink, and in a further run with one halogen. Either can give etching, which may or may not be real. Where DFT's layers of a compound film's own elements, or of Al or Zn, gather into islands, atoms also pass straight between those and the solids, which can speed etching as well as growth, though a step's values are a lone adatom's. Other atoms first have to leave theirs.", "simulation": "Our own mean-field rate equations, with 15 sites a nm² and nothing fitted to measurements, ran from the clean face for up to 100 cycles. Residues can go on building up for thousands, so even a growth that isn't marked as still changing may later fall, or stop. By-products never return, one with a metal, Si or B but no C or H leaves no faster than its vapour pressure in that functional allows (where it isn't also a reactant, and the calculated solids and 100 Pa of O2 can make it up; RPBE's is often many powers of ten above the others', and can give false etching), and the face keeps its structure. In a cycle, residues stay on top and block the face, and a solid that their chemical potentials favour is only noted. The precursor was also run by itself, on the steps that all its cycles on this face share, and once more with its metal's carbides, nitrides, oxides and phosphides free to grow and one atomic layer of the film within reach. Any carbon of its own can also become graphite, with no barrier, in a third such run, and in no other. In those three its own O, and its N except on a nitride, are crowded as its other fragments are. No other solid has a surface of its own, so the model can miss the growth of an oxide that ends a real window. The cycles ended sooner only where they repeated exactly, or were very slow to integrate. Any others are marked as still changing if their deposit varied by over 5% plus 0.005 atoms a nm² in the last 30, unless they swing. A swing's mean can depend on the time steps. Bare foreign adatoms that are under 1e-20 a site name no solid, unless the face also holds islands of them, or bare carbon chains.", "crowding": "A fragment's binding weakens as in DFT's layers of it, or of one with the same two or more atoms other than H, and steeply beyond the densest, which a small cell can make too sharp for a large ligand. Any other, and NH3, is raised by the layer's spreading pressure times its van der Waals footprint, and if it's volatile by at most its binding. Any attraction in DFT's layers is left out, unless single atoms gather into islands. A gas with a calculated vapour pressure counts as volatile above 1e-4 Pa, a sharp switch that can itself start or stop the growth. Only this cycle's own layers lend their curves, so another cycle on this face may crowd the same fragment differently. A molecule that may lie on top of the layer takes almost no room, so one that evaporates slowly can pile up past a layer. A metal complex's saddle is raised as its reactants are, and any other by the mean of its two sides. There are no hydrogen bonds between unlike species, so NH3 and H2O are hindered too much. In 5678 of our rev-vdW-DF2 calculations of a fragment or a saddle in a layer of another, made after this rule was chosen, the mean rise was 0.52 eV, and 0.80 eV by this rule, whose mean error was 0.50 eV (77% of the rises' mean size). 40% of those layers were of O, CO, Cl or F, and 75% on pure metals. A full layer can jam, since a step's products need their whole size in it, which can give a false lack of growth. Growth can be very sensitive to those sizes: making one residue 7% smaller cut one cycle's a hundredfold, and giving fragments that differ only in H their own sizes, in place of one, moved some onsets by over 200 K, in several functionals alike. The model also assumes that H crowds only H, that bare metal atoms crowd only each other, that a co-reactant's own O, N, halogen, Si, B, Al or Zn species crowd only each other (but for O beside a halide or oxide precursor), and that all the rest crowd each other. In DFT's layers those groups do crowd each other. The assumption stands in for a real layer's defects and for reactions on top of it, so the groups' amounts can add up to more than a real face holds. One further run has a single group. Where a layer was calculated in two cells, and its lone fragment binds more strongly in the wider one than in the narrower, that gain counts as part of the crowding here, also for the fragments that take its curve, and so isn't in the printed steps."}, "checks_against_measurements": ["This model missed our pass mark against published processes (70% of each outcome right, and temperatures within 50 K, better than guessing their median and 75% in order). So did an earlier version, whose cases guided its changes. It ran at its own doses, on flat faces, and is fitted to no case, but wasn't built blind to any. Growth counted, self-limited or not, at any temperature that the paper tried, unless one foreign solid stayed favoured. The figures are rev-vdW-DF2's. Its new cases are too few for a pass. Of 6 processes that grew the metal, it grew it in 3, but all of those are just old cases with one more dose. In 6 that grew an oxide or a nitride, it grew no metal, but nothing else either. For 7 precursors, its temperatures of decomposition were a mean 219 K from the published ones (42% of the absolute temperature; +162 K with its sign), or 120 K (23%; +40 K) if their carbon can become graphite, against 85 K for guessing their median. Many of the published ones are only upper bounds, and one is disputed. On the old cases, which are no test of the changes, it grew the metal in 19 of the 24 that did (RPBE in 4, and rev-vdW-DF2 in 2 if every adsorbate crowds every other), and wrongly in 3 of the 11 that didn't. It was off by 78 K (16%; +58 K) in 18 lowest reported temperatures of growth, against 47 K for guessing, and by 267 K (50%; +255 K) in 8 of decomposition, or 126 K (24%; +37 K) with graphite, against 86 K. Temperatures outside 50 to 650 °C count as those ends, and without graphite 9 of the 15 precursors didn't decompose below 650 °C. Most of the processes that grew the metal burn the ligands of Ru, Rh or Ir, and none confirms the model's growth from a chloride, or of a silicide or an aluminide.", "Against the tabulated enthalpies of 26 whole reactions of 12 precursors (halides, carbonyls and RuO₄), for each molecule of precursor, the mean absolute error was 1.57 eV (47% of the mean size) in rev-vdW-DF2, 1.59 (47%) in r²SCAN+rVV10, 1.94 (57%) in optB88-vdW and 1.76 (52%) in RPBE. Every one was too far uphill in every method, so the methods' spread doesn't show this error. VASP repeated three of them in all but RPBE, and was a further 0.05 to 0.36 eV uphill (2% to 13% of the error). In rev-vdW-DF2, 93 differences between them of over 0.3 eV (5.1 on average) were 15% off, and 95% had the right sign. So rev-vdW-DF2 missed our pass mark (0.5 eV and 15%). For 3 that burn two precursors' ligands, the mean absolute error was 5.53 eV (8.9% of the mean size) in rev-vdW-DF2, 4.46 (7.1%) in r²SCAN+rVV10, 5.67 (9.1%) in optB88-vdW and 4.88 (7.8%) in RPBE. So rev-vdW-DF2 missed our pass mark (the same).", "Against 15 barriers of small molecules on Ru, Rh, Ir and NiAl, derived from measurements (three are those of functionals that match molecular beams, one of them RPBE), the mean absolute error was 0.41 eV (46% of the mean size) in rev-vdW-DF2, 0.50 (55%) in r²SCAN+rVV10, 0.35 (39%) in optB88-vdW and 0.16 (18%) in RPBE. On average rev-vdW-DF2 put the 7 from the gas 0.56 eV (77%) too low, the 5 splittings on the surface 0.29 eV (31%) too low and the 3 recombinations 0.28 eV (22%) too high. In rev-vdW-DF2, 29 differences between them of over 0.2 eV (0.87 on average) were 58% off, and 86% had the right sign. So rev-vdW-DF2 missed our pass mark (0.2 eV and 25%, with differences under 50% off and 85% right in sign). RPBE met it. Trends between faces are barely tested. No measured case had a halogen, a precursor or a large ligand, or was on Mo or a silicide.", "Against 9 binding energies of H, O and small molecules on Ru, Rh and Ir, derived from measurements, the mean absolute error was 0.33 eV (29% of the mean size) in rev-vdW-DF2, 0.49 (43%) in r²SCAN+rVV10, 0.33 (29%) in optB88-vdW and 0.29 (25%) in RPBE. In rev-vdW-DF2, all of them were too strong. RPBE's error is mostly that of NH₃ and two alkanes, which it binds too weakly or not at all. In rev-vdW-DF2, 7 differences between them of over 0.2 eV (0.61 on average) were 25% off, and 100% had the right sign. So rev-vdW-DF2 missed our pass mark (0.2 eV and 25%, with differences under 50% off and 85% right in sign). Trends between faces are barely tested. No measured case had a halogen, a precursor or a large ligand, or was on Mo or a compound."], "this_network": {"fragments": 86, "steps": {"with a saddle": 139, "with no saddle on their lowest proposed path": 3, "with an estimated top": 1}, "layers": 18}, "how_steps_are_given": "Each functional's list is the reaction energy and the barrier (electronic, in eV), and log10 of the rate constant per second at 200, 300 and 400 °C. All are for the bare face, and count from reactants that lie apart, so crowding changes them. A rate is the constant times each reactant's coverage, and a landing's is for one site at its dose's pressure. The bonds and the prefactor are rev-vdW-DF2's, and the prefactor goes with the electronic barrier at 300 °C. The lists of fastest steps rank only scissions, chosen transfers and desorption, and not additions or most other reverse steps, which may be faster.", "cycle": {"simulation": "rev-vdW-DF2's at 400 °C", "outcome": "self-limited growth", "its last cycle's balance for each Ru atom, to two figures, without traces but with side reactions, which an endless supply of gas can make huge": "Ru(Me-amd)2(CO)2(g) + 1.5e+06 HCOOH(g) → Ru(s) + 1.4e+06 CO2(g) + 4 HCN(g) + 66000 CO(g) + 1.4e+06 H2(g) + 66000 H2O(g)", "route": "One closed route along that cycle's net flows, for one unit of Ru. Others run beside it, so its net reaction needn't be the balance.", "net": {"reaction": "Ru(Me-amd)2(CO)2(g) + 4 HCOOH(g) → Ru(s) + 4 HCN(g) + 10 CO(g) + 11 H2(g)", "electronic energy, and free energy at 200, 300 and 400 °C with each gas at 1 bar, in eV": {"rev-vdW-DF2": [19.34, 3.03, 0.28, -2.48], "r²SCAN+rVV10": [21.11, 4.8, 2.05, -0.71], "optB88-vdW": [18.4, 2.1, -0.66, -3.42], "RPBE": [16.2, -0.11, -2.86, -5.63]}, "agreement": "The functionals disagree on the sign at 300 °C, where they differ by up to 4.91 eV, or 336% of its mean size.", "by_other_methods": {"about": "Enthalpy at 298 K, partly from measurement. The gases and the solid's free atoms are in each method, in Gaussians, with rev-vdW-DF2's vibrations. The atoms condense by their elements' measured enthalpies of sublimation (CRC Handbook, 2000), and a compound forms from its elements in rev-vdW-DF2. It has no spin–orbit coupling, whose lowering of a heavy atom would put deposition further downhill. No rate or simulation uses it. Against the tabulated enthalpies of 12 reductions of gaseous halides and oxides by H₂, the mean absolute error was 0.46 eV (20% of the mean size) in ωB97M-V, 0.55 (23%) in ωB97M(2) and 0.35 (15%) in CCSD(T). So ωB97M-V missed our pass mark (0.5 eV and 15%). On the 26 reactions by which the slabs' methods were checked, the mean absolute error was 0.72 eV (21% of the mean size) in ωB97M-V, 0.85 (25%) in ωB97M(2) and 0.32 (9.4%) in CCSD(T). On the 3 that burn ligands, the mean absolute error was 1.68 eV (2.7% of the mean size) in ωB97M-V, 1.68 (2.7%) in ωB97M(2) and 0.32 (2.1%) in CCSD(T) (on the 1 that gave a value). No scored case had Rh or Ir.", "enthalpy_at_25_°C_eV": {"CCSD(T)": 12.19, "ωB97M-V": 12.93, "ωB97M(2)": 13.09}}}, "doses": [{"dose": "Ru(Me-amd)2(CO)2", "sum": "Ru(Me-amd)2(CO)2(g) → Ru(s) + 4 HCN(g) + 2 CO(g) + 7 H2(g) + 2 C2*", "steps": [{"step": "Ru(Me-amd)2(CO)2(g) → Ru(Me-amd)2(CO)2*", "rev-vdW-DF2": [-4.72, 0.0, 3.6, 3.6, 3.6], "r²SCAN+rVV10": [-5.53, 0.0, 3.6, 3.6, 3.6], "optB88-vdW": [-4.61, 0.0, 3.6, 3.6, 3.6], "RPBE": [-0.78, 0.0, 0.0, -1.4, -2.3]}, {"step": "Ru(Me-amd)2(CO)2* → Ru(Me-amd)(CO)2* + Me-amd*", "note": "Its top is the highest of several saddles.", "rev-vdW-DF2": [-0.67, 0.33, 10.3, 10.9, 11.4], "r²SCAN+rVV10": [-0.61, 0.4, 9.6, 10.3, 10.9], "optB88-vdW": [-0.58, 0.22, 11.4, 11.9, 12.2], "RPBE": [-0.78, 0.0, 13.0, 13.1, 13.1], "bonds_at_the_saddle": "Ru–N 2.71 Å", "log10_prefactor": 13.8}, {"step": "Ru(Me-amd)(CO)2* → Ru(Me-amd)(CO)* + CO*", "rev-vdW-DF2": [0.04, 0.51, 7.8, 8.8, 9.5], "r²SCAN+rVV10": [0.01, 0.49, 8.0, 9.0, 9.6], "optB88-vdW": [-0.08, 0.45, 8.4, 9.3, 9.9], "RPBE": [-0.53, 0.31, 9.9, 10.5, 10.9], "bonds_at_the_saddle": "Ru–O 2.88 Å", "log10_prefactor": 13.2}, {"step": "Ru(Me-amd)(CO)* → Ru(CO)* + Me-amd*", "rev-vdW-DF2": [0.25, 0.49, 8.0, 8.9, 9.6], "r²SCAN+rVV10": [0.22, 0.5, 7.9, 8.8, 9.4], "optB88-vdW": [0.31, 0.5, 8.0, 8.9, 9.5], "RPBE": [0.23, 0.44, 8.6, 9.4, 9.9], "bonds_at_the_saddle": "Ru–N 3.60 Å", "log10_prefactor": 13.2}, {"step": "Me-amd* → CH3NC(CH3)NCH2* + H*", "times": "2", "rev-vdW-DF2": [-0.42, 0.44, 10.0, 10.6, 11.1], "r²SCAN+rVV10": [-0.42, 0.48, 9.7, 10.3, 10.8], "optB88-vdW": [-0.33, 0.54, 9.0, 9.8, 10.4], "RPBE": [-0.32, 0.51, 9.3, 10.0, 10.5], "bonds_at_the_saddle": "C–H 1.50 Å", "log10_prefactor": 14.5}, {"step": "CH3NC(CH3)NCH2* → CH3NC(CH3)NCH* + H*", "times": "2", "rev-vdW-DF2": [-0.17, 0.47, 9.4, 10.0, 10.5], "r²SCAN+rVV10": [-0.23, 0.43, 9.7, 10.3, 10.8], "optB88-vdW": [-0.07, 0.56, 8.4, 9.2, 9.8], "RPBE": [-0.11, 0.51, 8.9, 9.7, 10.2], "bonds_at_the_saddle": "C–H 1.53 Å", "log10_prefactor": 14.1}, {"step": "CH3NC(CH3)NCH* → CH3NC(CH3)NC* + H*", "times": "2", "rev-vdW-DF2": [-0.12, 0.59, 8.0, 8.8, 9.5], "r²SCAN+rVV10": [-0.23, 0.51, 8.7, 9.5, 10.0], "optB88-vdW": [-0.08, 0.63, 7.4, 8.4, 9.1], "RPBE": [-0.24, 0.55, 8.4, 9.2, 9.7], "bonds_at_the_saddle": "C–H 1.45 Å", "log10_prefactor": 14.0}, {"step": "CH3NC(CH3)NC* → CH2NC(CH3)NC* + H*", "times": "2", "rev-vdW-DF2": [-0.36, 0.4, 10.1, 10.6, 10.9], "r²SCAN+rVV10": [-0.37, 0.43, 9.8, 10.3, 10.7], "optB88-vdW": [-0.26, 0.5, 9.0, 9.7, 10.2], "RPBE": [-0.19, 0.55, 8.5, 9.3, 9.8], "bonds_at_the_saddle": "C–H 1.55 Å", "log10_prefactor": 14.1}, {"step": "CH2NC(CH3)NC* → CHNC(CH3)NC* + H*", "times": "2", "rev-vdW-DF2": [-0.36, 0.27, 11.5, 11.8, 12.0], "r²SCAN+rVV10": [-0.37, 0.27, 11.5, 11.8, 12.0], "optB88-vdW": [-0.26, 0.36, 10.5, 10.9, 11.3], "RPBE": [-0.25, 0.36, 10.5, 11.0, 11.3], "bonds_at_the_saddle": "C–H 1.59 Å", "log10_prefactor": 14.1}, {"step": "CHNC(CH3)NC* → CNC(CH3)NC* + H*", "times": "2", "rev-vdW-DF2": [-0.25, 0.38, 10.2, 10.7, 11.0], "r²SCAN+rVV10": [-0.33, 0.17, 12.4, 12.5, 12.6], "optB88-vdW": [-0.22, 0.47, 9.2, 9.8, 10.3], "RPBE": [-0.37, 0.57, 8.1, 8.9, 9.6], "bonds_at_the_saddle": "C–H 1.50 Å", "log10_prefactor": 14.0}, {"step": "CNC(CH3)NC* → CNC(CH2)NC* + H*", "times": "2", "rev-vdW-DF2": [0.04, 0.83, 4.1, 5.4, 6.3], "r²SCAN+rVV10": [-0.16, 0.68, 5.8, 6.7, 7.5], "optB88-vdW": [0.24, 1.04, 2.0, 3.6, 4.8], "RPBE": [0.69, 1.44, -2.3, 0.1, 1.8], "bonds_at_the_saddle": "C–H 1.53 Å", "log10_prefactor": 12.7}, {"step": "CNC(CH2)NC* → CH2CNC* + CN*", "times": "2", "rev-vdW-DF2": [0.17, 1.08, 2.7, 4.6, 6.0], "r²SCAN+rVV10": [0.11, 1.14, 2.1, 4.1, 5.6], "optB88-vdW": [0.14, 1.07, 2.8, 4.7, 6.1], "RPBE": [0.07, 1.06, 2.9, 4.8, 6.2], "bonds_at_the_saddle": "N–C 2.01 Å", "log10_prefactor": 14.1}, {"step": "CH2CNC* → CH2C* + CN*", "times": "2", "rev-vdW-DF2": [-0.73, 0.45, 9.0, 9.8, 10.4], "r²SCAN+rVV10": [-0.88, 0.46, 8.9, 9.7, 10.3], "optB88-vdW": [-0.78, 0.44, 9.1, 9.9, 10.4], "RPBE": [-0.82, 0.43, 9.2, 10.0, 10.5], "bonds_at_the_saddle": "N–C 1.83 Å", "log10_prefactor": 13.8}, {"step": "Ru(CO)* → Ru* + CO*", "rev-vdW-DF2": [-0.19, 0.27, 10.0, 10.5, 10.9], "r²SCAN+rVV10": [-0.21, 0.27, 9.9, 10.5, 10.8], "optB88-vdW": [-0.22, 0.26, 10.1, 10.5, 10.9], "RPBE": [-0.22, 0.31, 9.6, 10.2, 10.6], "bonds_at_the_saddle": "Ru–C 2.84 Å", "log10_prefactor": 12.9}, {"step": "CH2C* → CHC* + H*", "times": "2", "rev-vdW-DF2": [-0.1, 0.81, 6.2, 7.5, 8.4], "r²SCAN+rVV10": [-0.18, 0.77, 6.6, 7.8, 8.7], "optB88-vdW": [0.03, 0.94, 4.8, 6.3, 7.4], "RPBE": [0.05, 0.93, 4.9, 6.4, 7.4], "bonds_at_the_saddle": "C–H 1.48 Å", "log10_prefactor": 14.6}, {"step": "CHC* → C2* + H*", "times": "2", "rev-vdW-DF2": [0.48, 1.31, 0.7, 2.9, 4.5], "r²SCAN+rVV10": [0.42, 1.31, 0.7, 2.9, 4.5], "optB88-vdW": [0.52, 1.35, 0.3, 2.6, 4.2], "RPBE": [0.55, 1.37, 0.0, 2.4, 4.0], "bonds_at_the_saddle": "C–H 1.60 Å", "log10_prefactor": 14.4}, {"step": "CN* + H* → HCN*", "times": "4", "rev-vdW-DF2": [0.1, 0.85, 4.3, 5.9, 7.0], "r²SCAN+rVV10": [0.2, 0.9, 3.7, 5.4, 6.6], "optB88-vdW": [0.11, 0.86, 4.2, 5.8, 6.9], "RPBE": [0.16, 0.84, 4.4, 6.0, 7.1], "bonds_at_the_saddle": "C–H 1.47 Å", "log10_prefactor": 13.4}, {"step": "HCN* → HCN(g)", "times": "4", "rev-vdW-DF2": [2.05, 2.05, -4.6, -0.9, 1.7], "r²SCAN+rVV10": [2.3, 2.3, -7.3, -3.1, -0.2], "optB88-vdW": [1.86, 1.86, -2.7, 0.7, 3.1], "RPBE": [1.21, 1.21, 4.3, 6.4, 8.0], "log10_prefactor": 17.1}, {"step": "CO* → CO(g)", "times": "2", "rev-vdW-DF2": [2.03, 2.03, -5.3, -1.7, 0.8], "r²SCAN+rVV10": [2.22, 2.22, -7.3, -3.4, -0.6], "optB88-vdW": [1.99, 1.99, -4.8, -1.3, 1.1], "RPBE": [1.65, 1.65, -1.2, 1.7, 3.7], "log10_prefactor": 16.2}, {"step": "2 H* → H2*, with no saddle by assumption", "times": "7", "note": "Many starts of H2* fell apart as they relaxed on the learned potential PET-MAD, so the simulation lets it split and rejoin with no saddle, beside any path that has one. DFT didn't test that.", "reaction_energy_eV": {"rev-vdW-DF2": 0.71, "r²SCAN+rVV10": 0.77, "optB88-vdW": 0.67, "RPBE": 0.66}}, {"step": "H2* → H2(g)", "times": "7", "rev-vdW-DF2": [0.52, 0.52, 9.1, 9.9, 10.5], "r²SCAN+rVV10": [0.69, 0.69, 7.3, 8.5, 9.3], "optB88-vdW": [0.44, 0.44, 9.9, 10.6, 11.1], "RPBE": [0.28, 0.28, 11.6, 12.0, 12.3], "log10_prefactor": 14.5}, {"step": "Ru* → Ru(s)", "reaction_energy_eV": {"rev-vdW-DF2": -1.34, "r²SCAN+rVV10": -1.37, "optB88-vdW": -1.26, "RPBE": -1.24}}]}, {"dose": "HCOOH", "sum": "4 HCOOH(g) + 2 C2* → 8 CO(g) + 4 H2(g)", "steps": [{"step": "HCOOH(g) → HCOOH*", "times": "4", "rev-vdW-DF2": [-0.84, 0.0, 5.1, 5.0, 5.0], "r²SCAN+rVV10": [-1.02, 0.0, 5.1, 5.0, 5.0], "optB88-vdW": [-0.86, 0.0, 5.1, 5.0, 5.0], "RPBE": [-0.19, 0.0, 3.1, 2.9, 2.8]}, {"step": "HCOOH* → COOH* + H*", "times": "4", "rev-vdW-DF2": [-0.73, 0.22, 10.9, 11.1, 11.2], "r²SCAN+rVV10": [-0.86, 0.06, 12.6, 12.6, 12.5], "optB88-vdW": [-0.64, 0.34, 9.6, 10.1, 10.4], "RPBE": [-0.55, 0.55, 7.4, 8.3, 8.8], "bonds_at_the_saddle": "C–H 1.35 Å", "log10_prefactor": 13.1}, {"step": "COOH* → CO* + OH*", "times": "4", "rev-vdW-DF2": [-0.81, 0.45, 9.2, 10.0, 10.6], "r²SCAN+rVV10": [-0.89, 0.49, 8.8, 9.7, 10.3], "optB88-vdW": [-0.85, 0.4, 9.7, 10.4, 10.9], "RPBE": [-0.79, 0.43, 9.4, 10.2, 10.7], "bonds_at_the_saddle": "C–O 1.69 Å", "log10_prefactor": 14.0}, {"step": "CO* → CO(g)", "times": "8", "values": "as above"}, {"step": "C2* + H* → CHC*", "times": "2", "rev-vdW-DF2": [-0.48, 0.82, 4.7, 6.3, 7.4], "r²SCAN+rVV10": [-0.42, 0.89, 4.1, 5.7, 6.9], "optB88-vdW": [-0.52, 0.83, 4.7, 6.3, 7.3], "RPBE": [-0.55, 0.82, 4.8, 6.3, 7.4], "bonds_at_the_saddle": "C–H 1.60 Å", "log10_prefactor": 13.5}, {"step": "CHC* → CH* + C*", "times": "2", "rev-vdW-DF2": [-0.3, 1.04, 2.1, 3.9, 5.3], "r²SCAN+rVV10": [-0.41, 1.07, 1.8, 3.7, 5.1], "optB88-vdW": [-0.32, 1.03, 2.2, 4.0, 5.4], "RPBE": [-0.26, 1.05, 2.0, 3.9, 5.2], "bonds_at_the_saddle": "C–C 2.12 Å", "log10_prefactor": 13.1}, {"step": "CH* → C* + H*", "times": "2", "rev-vdW-DF2": [0.05, 0.84, 5.2, 6.6, 7.6], "r²SCAN+rVV10": [-0.04, 0.82, 5.4, 6.8, 7.8], "optB88-vdW": [0.11, 0.9, 4.6, 6.1, 7.2], "RPBE": [0.12, 0.9, 4.7, 6.2, 7.2], "bonds_at_the_saddle": "C–H 1.62 Å", "log10_prefactor": 14.1}, {"step": "OH* + C* → COH*", "times": "4", "rev-vdW-DF2": [0.27, 1.41, -2.0, 0.6, 2.5], "r²SCAN+rVV10": [0.45, 1.58, -3.8, -0.8, 1.2], "optB88-vdW": [0.27, 1.4, -1.9, 0.7, 2.5], "RPBE": [0.01, 1.25, -0.2, 2.1, 3.7], "bonds_at_the_saddle": "C–O 2.02 Å", "log10_prefactor": 13.0}, {"step": "COH* → CO* + H*", "times": "4", "rev-vdW-DF2": [-0.74, 1.0, 3.8, 5.4, 6.5], "r²SCAN+rVV10": [-0.82, 1.03, 3.5, 5.1, 6.2], "optB88-vdW": [-0.79, 1.05, 3.3, 4.9, 6.1], "RPBE": [-0.88, 1.12, 2.5, 4.3, 5.5], "bonds_at_the_saddle": "O–H 1.31 Å", "log10_prefactor": 14.2}, {"step": "2 H* → H2*", "times": "4", "rev-vdW-DF2": [0.71, 0.75, 5.9, 7.5, 8.5], "r²SCAN+rVV10": [0.77, 0.79, 5.4, 7.0, 8.2], "optB88-vdW": [0.67, 0.72, 6.4, 7.9, 8.9], "RPBE": [0.66, 0.7, 6.5, 7.9, 9.0], "bonds_at_the_saddle": "H–H 1.18 Å", "log10_prefactor": 14.1}, {"step": "H2* → H2(g)", "times": "4", "values": "as above"}]}]}, "competing_reactions": {"fastest_steps_of_each_reactant_and_ligand": {"Ru(Me-amd)2(CO)2*": [{"step": "Ru(Me-amd)2(CO)2* → Ru(Me-amd)(CO)2* + Me-amd*", "values": "as above"}, {"step": "Ru(Me-amd)2(CO)2* → Ru(Me-amd)2(CO)* + CO*", "rev-vdW-DF2": [-0.34, 0.25, 10.2, 10.6, 10.9], "r²SCAN+rVV10": [-0.25, 0.33, 9.3, 9.9, 10.3], "optB88-vdW": [-0.28, 0.25, 10.2, 10.6, 10.9], "RPBE": [-0.29, 0.36, 9.1, 9.7, 10.1], "bonds_at_the_saddle": "Ru–C 2.19 Å", "log10_prefactor": 12.8}, {"step": "Ru(Me-amd)2(CO)2* → Ru(CH3NC(CH3)NCH2)(Me-amd)(CO)2* + H*", "rev-vdW-DF2": [-0.48, 0.41, 9.9, 10.5, 10.9], "r²SCAN+rVV10": [-0.49, 0.45, 9.4, 10.1, 10.6], "optB88-vdW": [-0.4, 0.49, 9.0, 9.7, 10.3], "RPBE": [-0.42, 0.46, 9.3, 10.0, 10.5], "bonds_at_the_saddle": "C–H 1.45 Å", "log10_prefactor": 14.1}, {"step": "Ru(Me-amd)2(CO)2* → Ru(Me-amd)2(CO)2(g)", "rev-vdW-DF2": [4.72, 4.72, -25.3, -16.6, -10.4], "r²SCAN+rVV10": [5.53, 5.53, -33.9, -23.7, -16.5], "optB88-vdW": [4.61, 4.61, -24.2, -15.6, -9.6], "RPBE": [0.78, 0.78, 13.0, 13.1, 13.1], "log10_prefactor": 24.9}], "HCOOH*": [{"step": "HCOOH* → HCOO* + H*", "rev-vdW-DF2": [-1.07, 0.31, 11.7, 12.0, 12.2], "r²SCAN+rVV10": [-1.23, 0.32, 11.6, 11.9, 12.1], "optB88-vdW": [-1.06, 0.33, 11.6, 11.9, 12.1], "RPBE": [-0.86, 0.39, 10.9, 11.4, 11.7], "bonds_at_the_saddle": "O–H 1.45 Å", "log10_prefactor": 14.7}, {"step": "HCOOH* → COOH* + H*", "values": "as above"}, {"step": "Me-amd* + HCOOH* → HMe-amd* + HCOO*", "rev-vdW-DF2": [-0.72, 0.2, 10.2, 10.3, 10.5], "r²SCAN+rVV10": [-0.82, 0.08, 11.5, 11.4, 11.4], "optB88-vdW": [-0.71, 0.26, 9.6, 9.9, 10.1], "RPBE": [-0.43, 0.61, 5.8, 6.7, 7.4], "bonds_at_the_saddle": "O–H 1.15 Å, N–H 1.40 Å", "log10_prefactor": 12.1}, {"step": "HCOOH* → HCOOH(g)", "rev-vdW-DF2": [0.84, 0.84, 8.0, 9.4, 10.4], "r²SCAN+rVV10": [1.02, 1.02, 6.1, 7.8, 9.0], "optB88-vdW": [0.86, 0.86, 7.7, 9.2, 10.2], "RPBE": [0.19, 0.19, 13.0, 13.1, 13.1], "log10_prefactor": 16.8}], "Me-amd*": [{"step": "Me-amd* → CH3NC(CH3)NCH2* + H*", "values": "as above"}, {"step": "Me-amd* + HCOOH* → HMe-amd* + HCOO*", "values": "as above"}], "CO*": [{"step": "CO* → CO(g)", "values": "as above"}, {"step": "CO* → C* + O*", "rev-vdW-DF2": [-0.25, 2.03, -8.7, -5.1, -2.5], "r²SCAN+rVV10": [-0.44, 2.07, -9.1, -5.4, -2.8], "optB88-vdW": [-0.18, 2.13, -9.8, -5.9, -3.2], "RPBE": [0.21, 2.42, -12.9, -8.5, -5.4], "bonds_at_the_saddle": "C–O 1.77 Å", "log10_prefactor": 12.8}]}, "the_precursor_alone": {"about": "One dose and purge of the precursor on the clean face at 400 °C, in rev-vdW-DF2's simulation.", "gases_given_off_less_taken_up_per_nm2": {"H2(g)": 21, "HCN(g)": 12, "CO(g)": 6.1, "Ru(Me-amd)2(CO)2(g)": -3.0, "C2H2(g)": 0.016}, "left_on_each_nm2": {"C2*": 5.8, "C*": 0.15, "CHC*": 0.15, "CH*": 0.098}, "one_of_its_routes": "Ru(Me-amd)2(CO)2(g) → Ru(s) + 4 HCN(g) + 2 CO(g) + 7 H2(g) + 2 C2*", "steps": [{"step": "Ru(Me-amd)2(CO)2(g) → Ru(Me-amd)2(CO)2*", "values": "as above"}, {"step": "Ru(Me-amd)2(CO)2* → Ru(Me-amd)(CO)2* + Me-amd*", "values": "as above"}, {"step": "Ru(Me-amd)(CO)2* → Ru(Me-amd)(CO)* + CO*", "values": "as above"}, {"step": "Ru(Me-amd)(CO)* → Ru(CO)* + Me-amd*", "values": "as above"}, {"step": "Me-amd* → CH3NC(CH3)NCH2* + H*", "times": "2", "values": "as above"}, {"step": "CH3NC(CH3)NCH2* → CH3NC(CH3)NCH* + H*", "times": "2", "values": "as above"}, {"step": "CH3NC(CH3)NCH* → CH3NC(CH3)NC* + H*", "times": "2", "values": "as above"}, {"step": "CH3NC(CH3)NC* → CH2NC(CH3)NC* + H*", "times": "2", "values": "as above"}, {"step": "CH2NC(CH3)NC* → CHNC(CH3)NC* + H*", "times": "2", "values": "as above"}, {"step": "CHNC(CH3)NC* → CNC(CH3)NC* + H*", "times": "2", "values": "as above"}, {"step": "CNC(CH3)NC* → CNC(CH2)NC* + H*", "times": "2", "values": "as above"}, {"step": "CNC(CH2)NC* → CH2CNC* + CN*", "times": "2", "values": "as above"}, {"step": "CH2CNC* → CH2C* + CN*", "times": "2", "values": "as above"}, {"step": "Ru(CO)* → Ru* + CO*", "values": "as above"}, {"step": "CH2C* → CHC* + H*", "times": "2", "values": "as above"}, {"step": "CHC* → C2* + H*", "times": "2", "values": "as above"}, {"step": "CN* + H* → HCN*", "times": "4", "values": "as above"}, {"step": "HCN* → HCN(g)", "times": "4", "values": "as above"}, {"step": "CO* → CO(g)", "times": "2", "values": "as above"}, {"step": "2 H* → H2*, with no saddle by assumption", "times": "7", "values": "as above"}, {"step": "H2* → H2(g)", "times": "7", "values": "as above"}, {"step": "Ru* → Ru(s)", "values": "as above"}]}, "by_thermodynamics": {"about": "Each reactant's most favourable overall reaction by itself or with the film, whatever its rate, among the calculated solids and this network's gases, by rev-vdW-DF2's free energy at 300 °C.", "Ru(Me-amd)2(CO)2": {"reaction": "Ru(Me-amd)2(CO)2(g) → Ru(s) + 9/2 C(s) + CO2(g) + 2 N2(g) + 9/2 CH4(g)", "electronic energy, and free energy at 200, 300 and 400 °C with each gas at 1 bar, in eV": {"rev-vdW-DF2": [-3.36, -7.7, -8.5, -9.28], "r²SCAN+rVV10": [-3.4, -7.74, -8.54, -9.33], "optB88-vdW": [-3.38, -7.72, -8.52, -9.3], "RPBE": [-4.24, -8.58, -9.38, -10.17]}, "agreement": "The functionals agree on the sign at 300 °C, where they differ by up to 0.88 eV, or 10% of its mean size."}, "HCOOH": {"reaction": "HCOOH(g) → 3/4 CO2(g) + 1/4 CH4(g) + 1/2 H2O(g)", "electronic energy, and free energy at 200, 300 and 400 °C with each gas at 1 bar, in eV": {"rev-vdW-DF2": [-0.48, -0.78, -0.84, -0.9], "r²SCAN+rVV10": [-0.51, -0.81, -0.87, -0.93], "optB88-vdW": [-0.5, -0.8, -0.86, -0.92], "RPBE": [-0.62, -0.92, -0.98, -1.04]}, "agreement": "The functionals agree on the sign at 300 °C, where they differ by up to 0.14 eV, or 16% of its mean size."}}, "decomposition_in_the_gas": {"method": "Single points in Gaussian bases in our DFT code, on PBE0-D3(BJ) structures, for the single steps that a search with the learned potential OrbMol-v2 found likeliest. Saddles have transition-state theory's rates, and bonds that break without one a ceiling, from rejoining at every collision. The rates are for 10 Pa of the vapour in 100 Pa of N2, and are forward ones alone, so less is lost where the products rejoin. Surfaces, chains and routes of several steps aren't counted, and can be far faster. Against 5 measured rates of silanes' and aluminium alkyls' eliminations at high pressure, the rates were off by a mean factor of 18.1 in ωB97M-V, 19.8 in PBE0-D3(BJ) and 86.0 in r²SCAN-D4. As free-energy barriers, in ωB97M-V, 8 differences between them of over 0.2 eV (0.68 on average) were 29% off, and 100% had the right sign. So ωB97M-V missed our pass mark (tenfold, with differences under 50% off and 85% right in sign). No transition metal's rate was checked, nor the slowing at low pressure. These rates aren't in the simulation.", "Ru(Me-amd)2(CO)2": {"fastest_at_400_°C": "Ru(Me-amd)2(CO)2 → Ru(Me-amd)2(CO) + CO", "log10 of a ceiling on the calculated channels' forward rate per second at 200, 300 and 400 °C": {"ωB97M-V": [0.5, 3.6, 5.7], "PBE0-D3(BJ)": [-1.7, 1.6, 4.0], "r²SCAN-D4": [-1.7, 2.1, 3.8], "ωB97M(2)": [-1.5, 2.0, 4.4], "CCSD(T)": [-0.5, 2.7, 5.0]}}, "HCOOH": {"fastest_at_400_°C": "HCOOH → H2O + CO", "log10 of the calculated channels' forward rate per second at 200, 300 and 400 °C": {"ωB97M-V": [-18.4, -13.1, -9.4], "PBE0-D3(BJ)": [-18.0, -12.8, -9.1], "r²SCAN-D4": [-16.7, -11.7, -8.2], "ωB97M(2)": [-18.3, -13.0, -9.3], "CCSD(T)": [-18.4, -13.1, -9.3]}}}}, "simulated_growth": {"about": "Simulated every 25 °C. Growth is the metal's atoms a nm² in the last cycle, and counts from 0.15. It's unlimited, as in chemical vapour deposition, if it's over 30 or if a dose of the precursor by itself still deposits over a quarter as much after 200 to 1,900 s of it, on the shared steps, which lack any traps or routes that this cycle's add. That deposit may then still be changing, by tenfold or more. What one reactant deposits otherwise is named at about that share, and etching is a net loss of the metal. Such rates assume an endless supply of gas. Self-limited growth needn't be saturated, since the cycle may clear the residues that stop a reactant by itself. A window is where growth is self-limited, the metal's share of the deposit is within 9 at.% of the film's, the precursor doesn't go on depositing with its residues, and no foreign solid is named. One is named only if it's favoured at the end of every dose (in unlimited growth, of the precursor's), among the elements and the incomplete set of compounds, nearly all binary, that were calculated. The face also has to hold over one atom a nm² of each of its foreign elements, even if only in whole ligands, so a solid may be favoured within a window too. Of several, the one that gains most for each of its atoms is named, though another may be more stable. Wherever growth passed those tests as self-limited, up to five cycles were also run with the precursor's dose 100 times as long, and likewise with that of any co-reactant with Al or Zn. The precursor's part of a deposit is its metal, and that co-reactant's is all the rest. Unless that part was then under 4.5 atoms a nm², or under 7.5 times the usual growth, whole runs followed with the dose 10 and 100 times as long, and one that swings gives its mean. A rise from one length to the next is steep if each usual dose's length adds over 0.15 atoms a nm², and over a quarter of the usual growth. Growth doesn't count as self-limited where that part passes 45 atoms a nm² (80 for the precursor on a metal, with a co-reactant of Si or B, or with one of Al or Zn where the precursor alone deposits under 0.15) with or after a steep rise, even if it then levels off. Where the hundredfold dose gave under 45, but over 13.5 and over 22.5 times the usual growth, a dose 1,000 times as long was run too, which counts only if its own rise is steep. All those runs start from the clean face, which a longer dose can poison sooner, so a rise can be missed. The amounts are given up to 400 °C, and not for the further runs. All four functionals put every checked deposition from a halide, a carbonyl or RuO4 too far uphill, by about half of its enthalpy's mean size, so a lack of growth, or etching, may be false even where they agree.", "doubt": "As the precursor lands, a ligand already lets go of much of its hold on the metal, so its binding includes that, and its first barriers aren't those of the whole molecule. Whether a search finds such a form is partly chance, and can make similar precursors' binding differ by over 2 eV. The precursor's carbon has no sink in the model's main runs, so any that stays shuts the face, and limits the growth by assumption. A lack of deposition by the precursor alone, or a window's upper end, is therefore no sign that it's stable. In the other limit, if its carbon can also become graphite with no barrier, which may be too easy, the precursor alone first goes on depositing at 175 °C in rev-vdW-DF2. Only bare C atoms and chains become graphite, so any other fragments can jam the face, and delay that by over 100 K. Whether rev-vdW-DF2 has a window rests on which adsorbates are assumed to crowd each other.", "rev-vdW-DF2": {"outcomes": {"50 °C": "no growth of Ru", "75 to 200 °C": "no growth of Ru, with solid C favoured", "225 to 350 °C": "self-limited growth, with solid C favoured", "375 to 650 °C": "self-limited growth"}, "°C": [100, 150, 200, 250, 300, 350, 400], "Ru in a cycle": [0, 0, 0.066, 0.4, 1.7, 3.1, 3.6], "Ru from the precursor alone, with no sink for its carbon": [0, 0.017, 0, 0, 0, 0, 0], "Ru from the precursor alone, if its residues can form solids, and its carbon graphite, with no barrier": [0, 0.079, 0.54, 6.2, 36, 13, 52], "C left in broken ligands by its first dose": [12, 14, 12, 13, 13, 12, 12], "at_200_°C_where_the_cycles_give_no_growth": {"left_on_each_nm2": {"O*": 9.9, "CH*": 7.8, "CCO*": 1.9, "CHC*": 1.4}, "most_limiting_step": "C2* + O* → CCO*, in the dose and purge of Ru(Me-amd)2(CO)2. Its barrier on the bare face is 2.10 eV. Made ten times faster both ways, it raises the growth a few cycles later from 0.066 to 0.13, the most of 32 tried that pile up no residue. Over the last 20 of 200 more cycles the mean growth is 0.13 with that haste, and 0.066 without."}}, "r²SCAN+rVV10": {"outcomes": {"50 °C": "no growth of Ru, with solid RuO2 favoured", "75 to 225 °C": "no growth of Ru, with solid C favoured", "250 to 375 °C": "self-limited growth, with solid C favoured", "400 to 650 °C": "self-limited growth"}, "°C": [100, 150, 200, 250, 300, 350, 400], "Ru in a cycle": [0, 0, 0.0097, 0.18, 0.88, 2.9, 3.2], "Ru from the precursor alone, with no sink for its carbon": [0, 0, 0.011, 0, 0, 0, 0], "Ru from the precursor alone, if its residues can form solids, and its carbon graphite, with no barrier": [0, 0, 0.25, 0.6, 3.6, 13, 56], "C left in broken ligands by its first dose": [12, 12, 15, 12, 13, 13, 12], "at_225_°C_where_the_cycles_give_no_growth": {"left_on_each_nm2": {"O*": 12, "CH*": 7.2, "CCO*": 2.4, "CHC*": 1.1}, "most_limiting_step": "C2* + O* → CCO*, in the dose and purge of Ru(Me-amd)2(CO)2. Its barrier on the bare face is 2.34 eV. Made ten times faster both ways, it raises the growth a few cycles later from 0.092 to 0.16, the most of 33 tried that pile up no residue. Over the last 20 of 200 more cycles the mean growth is 0.16 with that haste, and 0.092 without."}}, "optB88-vdW": {"outcomes": {"50 °C": "no growth of Ru", "75 to 200 °C": "no growth of Ru, with solid C favoured", "225 to 325 °C": "self-limited growth, with solid C favoured", "350 to 650 °C": "self-limited growth"}, "°C": [100, 150, 200, 250, 300, 350, 400], "Ru in a cycle": [0, 0, 0.093, 0.55, 2.1, 3.1, 3.5], "Ru from the precursor alone, with no sink for its carbon": [0, 0.0065, 0, 0, 0, 0, 0], "Ru from the precursor alone, if its residues can form solids, and its carbon graphite, with no barrier": [0, 0.017, 0.71, 3.5, 60, 620, 3600], "C left in broken ligands by its first dose": [12, 15, 9.5, 13, 12, 12, 12], "at_200_°C_where_the_cycles_give_no_growth": {"left_on_each_nm2": {"O*": 9.6, "CH*": 5.6, "CCO*": 2.8, "CHC*": 1.7}, "most_limiting_step": "CO* → CO(g), in the dose and purge of HCOOH. Its barrier on the bare face is 1.99 eV. Made ten times faster both ways, it raises the growth a few cycles later from 0.093 to 0.2, the most of 36 tried that pile up no residue. Over the last 20 of 200 more cycles the mean growth is 0.2 with that haste, and 0.093 without."}}, "RPBE": {"outcomes": {"50 to 75 °C": "no growth of Ru", "100 to 250 °C": "no growth of Ru, with solid C favoured", "275 to 650 °C": "no growth of Ru"}, "°C": [100, 150, 200, 250, 300, 350, 400], "Ru in a cycle": [0, 0, 0, 0, 0, 0, 0], "Ru from the precursor alone, with no sink for its carbon": [0, 0, 0, 0, 0, 0, 0], "Ru from the precursor alone, if its residues can form solids, and its carbon graphite, with no barrier": [0, 0, 0, 0, 0, 0, 0], "C left in broken ligands by its first dose": [3.2, 3.2, 2.6, 2.3, 1.2, 0.72, 0.45], "at_400_°C_where_the_cycles_give_no_growth": {"left_on_each_nm2": {"O*": 6.8, "N*": 1.3}, "most_limiting_step": "The face is still slowly filling with N, of which the doses remove less than they bring."}}, "rev-vdW-DF2, if every adsorbate crowds every other": {"50 °C": "no growth of Ru", "75 to 200 °C": "no growth of Ru, with solid C favoured", "225 to 250 °C": "no growth of Ru", "275 °C": "self-limited growth, with solid C favoured", "300 to 650 °C": "no growth of Ru"}}, "one_simulated_cycle": {"about": "Cycle 3 of rev-vdW-DF2's simulation at 400 °C, on each nm². Only the largest amounts are given.", "doses": [{"dose": "Ru(Me-amd)2(CO)2", "gases_given_off_less_taken_up": {"H2(g)": 25, "HCN(g)": 14, "CO(g)": 10, "Ru(Me-amd)2(CO)2(g)": -3.6, "C2H2(g)": 0.0094}, "left_after_its_purge": {"C2*": 4.8, "C*": 0.91, "O*": 0.17, "CHC*": 0.15, "CH*": 0.077}}, {"dose": "HCOOH", "gases_given_off_less_taken_up": {"HCOOH(g)": -5400000, "H2(g)": 5200000, "CO2(g)": 5200000, "CO(g)": 240000, "H2O(g)": 240000, "C2H4(g)": 0.02}, "left_after_its_purge": {"O*": 3.5}}]}, "simulated_window_up_to_400_°C": {"rev-vdW-DF2": "375 to 400 °C", "r²SCAN+rVV10": "400 °C", "optB88-vdW": "350 to 400 °C", "RPBE": "none", "agreement": "The functionals disagree on whether there is one.", "rev-vdW-DF2, if every adsorbate crowds every other": "none", "what the precursor's own deposition leaves of each window if its carbon can also become graphite with no barrier": {"rev-vdW-DF2": "none", "r²SCAN+rVV10": "none", "optB88-vdW": "none"}, "caveat": "Within rev-vdW-DF2's window, a long dose of the precursor by itself favours solid C. It might go on decomposing on that solid, which the model can't show, so a real window may end far lower.", "solids_within_a_cycle": "At 400 °C rev-vdW-DF2 favours solid C after Ru(Me-amd)2(CO)2, by 0.97 eV an atom. The model keeps such atoms on top, for another dose to remove, so a real film may be less pure, or that solid.", "self-limited growth, without the window's other conditions": {"rev-vdW-DF2": "225 to 400 °C", "r²SCAN+rVV10": "250 to 400 °C", "optB88-vdW": "225 to 400 °C", "RPBE": "none"}}}